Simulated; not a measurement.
{"formula": "Al5O3N3", "space_group": "Pmm2", "property": "Seebeck coefficient against doping and temperature", "of": {"carriers": "electrons"}, "method": {"name": "Boltzmann equation at a constant relaxation time, on HSE06's bands with spin–orbit coupling, as our own script fitted them to its levels and r²SCAN's", "program": "The DFT code and BoltzTraP2 26.3.1", "known_error": "In our only tests with gaps over 1 eV in r²SCAN, on three oxides and TiCoSb, whose gaps reach 2.2 eV, it fell short of all 14 measured coefficients, typically by a third. Our checks add no k-points between the lines that a note describes, so a value can occasionally be off by several times what they show, above all where many bands cross near an edge, as in a supercell."}, "notes": ["Each mass is that of one parabolic band with as many electrons and the same conductivity or Seebeck coefficient.", "The values without an axis are for grains of all orientations side by side.", "While one sign of carrier conducts, the coefficient depends on how the relaxation time changes with energy, and not on its length. The second set of values has scattering in proportion to the density of states, which in doped crystals missed measurements by more, nearly always falling short, and sometimes had the wrong sign.", "Doping only moves the Fermi level in the static crystal's bands, which is crude at 10²¹ per cm³. Phonon drag and polarons are left out, and whether the crystal can be so doped or so heated isn't calculated.", "The remaining notes are on the crystal's structure and ground state.", "The gap in r²SCAN is typically 20 to 30% too narrow, by our tests."], "values": {"net_doping_per_cm3": [1e+18, 1e+19, 1e+20, 1e+21], "seebeck_coefficient_microvolt_per_K": {"300 K": [-421, -230, -88, -35], "600 K": [-528, -333, -163, -66], "900 K": [-600, -403, -221, -94]}, "seebeck_coefficient_with_scattering_by_density_of_states_microvolt_per_K": {"300 K": [-370, -182, -41, -22], "600 K": [-458, -264, -94, -34], "900 K": [-516, -320, -140, -47]}, "seebeck_coefficient_by_axis_microvolt_per_K": {"a": {"300 K": [-422, -231, -90, -38], "600 K": [-532, -337, -168, -70], "900 K": [-607, -411, -229, -98]}, "b": {"300 K": [-413, -222, -80, -29], "600 K": [-511, -316, -143, -55], "900 K": [-573, -376, -193, -79]}, "c": {"300 K": [-422, -231, -90, -34], "600 K": [-531, -336, -165, -64], "900 K": [-602, -406, -223, -93]}}, "conductivity_over_relaxation_time_1e18_per_ohm_m_s": {"300 K": [0.052, 0.52, 5.0, 44], "600 K": [0.051, 0.5, 4.9, 44], "900 K": [0.049, 0.49, 4.8, 43]}, "conductivity_over_relaxation_time_by_axis_1e18_per_ohm_m_s": {"a": {"300 K": [0.062, 0.61, 6.0, 60], "600 K": [0.061, 0.61, 6.0, 60], "900 K": [0.06, 0.6, 6.0, 59]}, "b": {"300 K": [0.029, 0.28, 2.4, 13], "600 K": [0.025, 0.25, 2.2, 13], "900 K": [0.022, 0.22, 2.0, 13]}, "c": {"300 K": [0.067, 0.67, 6.6, 59], "600 K": [0.066, 0.66, 6.5, 58], "900 K": [0.064, 0.64, 6.4, 58]}}, "fermi_level_above_the_conduction_band_bottom_eV": {"300 K": [-0.06, 0.01, 0.13, 0.43], "600 K": [-0.18, -0.05, 0.1, 0.42], "900 K": [-0.32, -0.14, 0.06, 0.41]}, "conductivity_mass_in_electron_masses": {"300 K": [0.54, 0.54, 0.56, 0.64], "600 K": [0.56, 0.56, 0.57, 0.65], "900 K": [0.58, 0.58, 0.59, 0.65]}, "seebeck_mass_in_electron_masses": {"300 K": [0.57, 0.57, 0.67, 1.2], "600 K": [0.65, 0.66, 0.74, 1.1], "900 K": [0.76, 0.77, 0.83, 1.1]}, "highest_power_factor_over_relaxation_time_1e10_W_per_m_K2_s": {"300 K": 5.5, "600 K": 19, "900 K": 38}, "doping_at_that_power_factor_per_cm3": {"300 K": 9e+20, "600 K": 9e+20, "900 K": 1e+21}, "seebeck_coefficient_at_that_power_factor_microvolt_per_K": {"300 K": -38, "600 K": -68, "900 K": -94}, "with_a_coefficient_of_at_least_100_microvolt_per_K": {"highest_power_factor_over_relaxation_time_1e10_W_per_m_K2_s": {"300 K": 3.7, "600 K": 17, "900 K": 38}, "doping_at_that_power_factor_per_cm3": {"300 K": 7e+19, "600 K": 4e+20, "900 K": 9e+20}, "seebeck_coefficient_at_that_power_factor_microvolt_per_K": {"300 K": -100, "600 K": -100, "900 K": -100}}, "gap_of_these_bands_eV": 5.04}, "structure": {"cell": {"a": 3.059, "b": 9.286, "c": 4.369}, "sites": [["Al", "1a", 0, 0, 0], ["Al", "2g", 0, 0.3354, 0.0098], ["Al", "2h", 0.5, 0.1653, 0.5042], ["O", "1b", 0, 0.5, 0.8452], ["O", "2h", 0.5, 0.3075, 0.2291], ["N", "1c", 0.5, 0, 0.2529], ["N", "2g", 0, 0.1696, 0.7497]], "relaxed_in": "r²SCAN", "starting_structure": "a calculated one from the Alexandria database"}, "ground_state": {"method": "r²SCAN", "program": "dft", "energy_above_hull_meV_per_atom": 117, "magnetic_order": "none"}, "notes_on_the_results": {"notes": ["The bands are r²SCAN's, corrected by a fit to HSE06's own levels at 84 k-points. Near the edges the fit misses a point that is left out of it by about 6 meV, on average.", "The bands have a gap of 5.04 eV, against a gap of 4.16 eV in r²SCAN with spin–orbit coupling.", "Within 0.3 eV of their bottom, the conduction bands have minima at the zone-boundary point k = (0.5, 0.5, 0) (one valley) and at Γ (one valley, 0.14 eV higher). Here k is in the reciprocal axes of the conventional cell. Valleys with a barrier of under 15 meV between them count as one. Where two bands cross, the interpolation can make the crossing look like a valley.", "The sums count the calculated bands' states within 1.2 eV of the band edges, with BoltzTraP2's limit on the Fermi function's argument (fd._FD_XMAX) set to 60. For the second set, our script finds the mean squared velocity at each energy in bins of 0.005 meV, on up to eight randomly shifted k-meshes.", "BoltzTraP2 interpolated the bands from 513 k-points that symmetry leaves distinct, and misses further points near the edges by about 1 meV. The crystal's lattice planes lie up to 9.3 Å apart, so each k-point near a band edge was put on a line of 12 across the zone, at right angles to those planes. As a check, the sums were repeated with lines of half as many, and with a Fourier series that is smoother from one line to the next, each time with other random shifts. That changes the given tables of Seebeck coefficients and conductivities by 2% or less, with a coefficient's size taken as at least 86 μV/K and at most 500.", "The highest power factor is sought among the dopings of 10¹⁷ to 10²¹ per cm³ that give the coefficient the carriers' own sign, and leave the Fermi level within 0.5 eV of the gap. At 900 K it is still rising at one of those limits. At 300, 600 and 900 K its coefficient is under 100 μV/K in size, so the carriers' own conduction of heat would leave a poor thermoelectric."]}, "run_times": {"this_property": ["r²SCAN+SOC single point with band energies, 4 runs (11 atoms, 72 k-points): from 6 s (bands at 16 k-points) to 24 s (bands at 54 k-points) on 16 vCPUs, summing to 58 s.", "Gaussian-process model of a hybrid's correction to the bands, 4 runs: 1 to 3 s each on 4 vCPUs (Intel Xeon), summing to 8 s.", "HSE06+SOC single point with band energies, 3 runs (11 atoms, 36 k-points, light settings): from 34 s to 40 s (both of those: bands at 20 k-points) on 16 vCPUs (AMD EPYC), summing to 1.9 min.", "r²SCAN+SOC single point with band energies, 2 runs (11 atoms, 72 k-points, bands at 150 k-points): 22 s each on 16 vCPUs (Intel Xeon).", "BoltzTraP2, band interpolation and Boltzmann transport, 3 runs (11 atoms, 18 bands): from 42 s (332 irreducible k-points) to 44 s (513 irreducible k-points) on 4 vCPUs (AMD EPYC), summing to 2.1 min.", "BoltzTraP2, band interpolation and search for valleys (11 atoms, 18 bands, 219 irreducible k-points): 5 s on 4 vCPUs (AMD EPYC).", "Together these used 67 vCPU-minutes."]}}